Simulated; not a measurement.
{"formula": "CdIn4As4Se", "space_group": "R3m", "property": "surface energy and band edges", "of": {"face": "(0 1 -1 20)", "terminations": ["CdIn4As4Se, with CdIn4As4Se at 2.16 Å beneath it as cut", "CdIn4As4Se, with CdIn4As4Se at 2.15 Å beneath it as cut"]}, "method": {"name": "r²SCAN+rVV10 on a slab, with HSE06 for the band edges that are marked so", "program": "dft", "known_error": "In our tests on ten faces, ionisation energies were on average 0.4 eV off in HSE06 and 0.8 in r²SCAN, and up to 1.1 and 1.7 too low (MgO), and seven faces' affinities 0.3 and 0.4 eV off on average, and up to 0.9 and 1.2; the surface energy is untested."}, "notes": ["The cut breaks 5.3 In–As (2.62 to 2.65 Å), 0.8 Cd–As (2.59 Å), 0.8 Cd–Se (2.68 Å) and 0.8 In–Se (2.62 Å) bonds per nm², for the two new faces together.", "The slab's two sides differ, so its energy and stress are their means, and any pair of numbers is in the order of the terminations.", "The slab is bare and stoichiometric. A learned potential (PET-OMat) chose its cut and starting positions, from which r²SCAN+rVV10 relaxed it, with its middle held. A reconstruction may have been missed."], "caution": "The crystal's structure or ground state is in some doubt; see the notes after the results.", "structure": {"cell": {"a": 4.299, "c": 52.852}, "sites": [["Cd", "3a", 0, 0, 0], ["In", "3a", 0, 0, 0.1983], ["In", "3a", 0, 0, 0.3986], ["In", "3a", 0, 0, 0.5978], ["In", "3a", 0, 0, 0.7984], ["As", "3a", 0, 0, 0.049], ["As", "3a", 0, 0, 0.2484], ["As", "3a", 0, 0, 0.4488], ["As", "3a", 0, 0, 0.8486], ["Se", "3a", 0, 0, 0.6474]], "relaxed_in": "r²SCAN+rVV10", "starting_structure": "a calculated one, made by putting other elements into a structure from the Materials Project or the Crystallography Open Database and relaxing it with the learned potential PET-OMat", "slab": {"atoms": 80, "thickness_A": 17.2, "surface_cell": {"a": 4.3, "b": 30.44, "gamma": 90.0}}}, "values": {"mean_surface_energy_J_per_m2": 0.65, "ionisation_energy_eV": [5.06, 5.15], "electron_affinity_eV": [4.92, 5.01], "ionisation_energy_hse06_eV": [5.18, 5.28], "electron_affinity_hse06_eV": [4.75, 4.84], "mean_tensile_surface_stress_averaged_over_directions_N_per_m": 0.5, "outer_atoms_move_out_from_slab_middle_A": [{"Se": 0.25, "In": -0.5, "As": 0.26, "Cd": -0.36}, {"Se": 0.14, "In": -0.44, "As": 0.29, "Cd": -0.66}]}, "ground_state": {"method": "r²SCAN+rVV10", "program": "dft", "energy_above_hull_meV_per_atom": 8, "magnetic_order": "none"}, "notes_on_the_results": {"notes": ["The remaining notes are on the crystal's structure and ground state.", "In r²SCAN+rVV10, a gap as narrow as this crystal's is often half the real one, or less."]}, "run_times": {"this_property": ["The learned potential PET-OMat, first guess at the structure, which DFT may not use (10 atoms): 8 s on 4 vCPUs (AMD EPYC).", "The learned potential PET-OMat, screening and relaxations of candidate slabs, 4 runs (at most 128 atoms): from 54 s (1 face) to 5.0 min (14 faces) on 16 vCPUs, summing to 8.4 min.", "r²SCAN+rVV10 relaxation in a fixed cell, 4 runs (6 k-points, cell with vacuum): from 74 s (50 atoms, 4 steps) to 2.7 min (80 atoms, 6 steps) on 16 vCPUs (AMD EPYC), summing to 7.9 min.", "r²SCAN+rVV10 single point, 3 runs: from 24 s (10 atoms, 128 k-points) to 2.1 min (50 atoms, 8 k-points, cell with vacuum) on 4 vCPUs, summing to 3.3 min.", "r²SCAN+rVV10 single point, 20 runs: from 18 s (10 atoms, 112 k-points) to 15 min (100 atoms, 28 k-points, cell with vacuum) on 16 vCPUs, summing to 70 min.", "r²SCAN+rVV10 single point with band energies, 2 runs (80 atoms, cell with vacuum): 4.5 min (7 k-points, bands at 15 k-points) and 6.0 min (8 k-points, bands at 17 k-points) on 16 vCPUs (AMD EPYC).", "r²SCAN+rVV10 single point with band energies, 2 runs (10 atoms, bands at 1 k-point): 11 s (100 k-points) and 14 s (64 k-points) on 4 vCPUs (AMD EPYC).", "HSE06 single point (10 atoms, 64 k-points): 30 s on 16 vCPUs (AMD EPYC).", "HSE06 single point with band energies (10 atoms, 64 k-points, bands at 3 k-points): 44 s on 16 vCPUs (AMD EPYC).", "HSE06 single point (50 atoms, 3 k-points, cell with vacuum): 37 min on 16 vCPUs (AMD EPYC).", "HSE06 single point (50 atoms, 4 k-points, cell with vacuum): 49 min on 32 vCPUs (AMD EPYC).", "Together these used 62 vCPU-hours.", "These runs were for 6 cuts of its faces together."]}}